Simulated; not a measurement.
{"formula": "Zr2FeIr3Si4", "space_group": "P-4m2", "property": "altermagnetism and spin splitting", "method": {"name": "r²SCAN", "program": "dft", "known_error": "Its classing of a given order agreed with a second analysis for all 137 antiferromagnets in our tests, so it is as sure as the calculated order and structure."}, "notes": ["In the calculated order, spins are opposed in half of the Fe–Fe pairs at 3.94 Å and in all at 5.57 Å. The real crystal's pattern can be another.", "The values leave out spin–orbit coupling.", "The remaining notes are on the crystal's structure and ground state.", "r²SCAN puts the magnetic metals Cr, Fe and Co too low in energy beside many of their compounds, so one that has been made can seem unstable, most of all where that element is among its competing phases.", "r²SCAN can give a metal moments that are too large, or that the real one lacks, and can choose the wrong order."], "caution": "The crystal's structure or ground state is in some doubt; see the notes after the results.", "values": {"is_altermagnet": false, "largest_spin_moment_within_a_sphere_μB": 1.85}, "structure": {"cell": {"a": 3.938, "c": 9.944}, "sites": [["Zr", "2g", 0, 0.5, 0.2369], ["Fe", "1a", 0, 0, 0], ["Ir", "1b", 0.5, 0.5, 0], ["Ir", "2g", 0, 0.5, 0.6337], ["Si", "1c", 0.5, 0.5, 0.5], ["Si", "1d", 0, 0, 0.5], ["Si", "2g", 0, 0.5, 0.8677]], "relaxed_in": "r²SCAN", "starting_structure": "a calculated one from the Alexandria database"}, "ground_state": {"method": "r²SCAN", "program": "dft", "energy_above_hull_meV_per_atom": 76, "magnetic_order": "antiferromagnetic"}, "notes_on_the_results": {"notes": ["It isn't an altermagnet, since a translation takes one spin's atoms to the other's, which makes the two spins' bands the same at every k-point. None of the orders that were searched is one.", "The remaining notes are on the crystal's structure and ground state.", "In its magnetic order, a distortion shifts atoms by up to 0.01 Å, which is averaged out in the structure that is given."]}}